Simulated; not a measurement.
{"formula": "Na2HgMnBr6", "space_group": "R3", "property": "band gap", "method": {"name": "HSE06, without phonons or spin–orbit coupling, but for the values that name the coupling", "program": "dft", "known_error": "We have no test on such magnets, and in our tests on 44 magnetic insulators of 3d metals HSE06 missed the measured gap by 0.7 eV on average."}, "notes": ["Whether the gap is direct is judged in the zone of the magnetic cell, which is twice as large as the crystal's primitive cell and folds its bands.", "That is with the moments along c, and is only an estimate, since a magnet's band edges may be other states in the two methods.", "The remaining notes are on the crystal's structure and ground state.", "r²SCAN+U+rVV10 can choose the wrong magnetic order, or give one to a crystal that really has none."], "structure": {"cell": {"a": 7.139, "c": 18.875}, "sites": [["Na", "3a", 0, 0, 0], ["Na", "3a", 0, 0, 0.4939], ["Hg", "3a", 0, 0, 0.1995], ["Mn", "3a", 0, 0, 0.6954], ["Br", "9b", -0.0018, 0.3686, 0.4343], ["Br", "9b", 0.0431, 0.6866, 0.2702]], "relaxed_in": "r²SCAN+U+rVV10 (U = 1.7 eV on Mn)", "starting_structure": "a calculated one from the Alexandria database"}, "values": {"band_gap_eV": 2.36, "gap_type": "direct", "least_direct_gap_eV": 2.36, "band_gap_with_spin_orbit_eV": 2.34, "sizes_of_the_largest_moments_within_atomic_spheres_μB": {"Mn": 4.54}}, "ground_state": {"method": "r²SCAN+U+rVV10", "program": "dft", "energy_above_hull_meV_per_atom": 47, "band_gap_eV": 1.76, "band_gap_with_spin_orbit_eV": 1.74, "magnetic_order": "antiferromagnetic"}, "notes_on_the_results": {"notes": ["The gap with spin–orbit coupling is HSE06's, less the 0.02 eV that the coupling takes from the gap in r²SCAN+U+rVV10 on this structure."]}, "run_times": {"this_property": ["HSE06 single point with band energies (20 atoms, 18 k-points, bands at 6 k-points, spin-polarised): 1.8 min on 32 vCPUs (Intel Xeon)."]}}